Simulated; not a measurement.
{"formula": "Y3PSe2", "space_group": "Immm", "property": "relaxed structure and formation energy", "method": {"name": "r²SCAN", "program": "dft", "known_error": "On compounds other than oxides and halides in our tests, it missed measured formation enthalpies by 0.06 eV per atom and volumes by 1.6% on average. Its competing phases and elements may have used one too. Put on one zero, their energies agreed within 0.13 meV per atom in nine of ten, but about one magnetic run in fifty ended in another state."}, "notes": ["A learned potential took the relaxation's first steps, and DFT finished it. No distortion of lower symmetry was looked for, except any that an order of spins or orbitals brings, so the crystal may be unstable against one.", "The hull is built from a list of measured and predicted phases of these elements, in the same method. Most of those were relaxed by a learned potential and then loosely by DFT, which in a few left the potential's cell as it was.", "In our tests the cohesive energies of 22 transition metals missed by 0.4 eV per atom on average, and a compound carries its elements' errors in proportion.", "The states at the Fermi level are averaged over about 0.1 eV.", "A label such as Y1 counts that element's sites, in the structure's order.", "The formation energy is relative to hcp Y (ferromagnetic in r²SCAN, unlike the real metal; the moments lower that metal by about 40 meV per Y atom), black P (measured enthalpies usually start from red P or else from white P, which lies higher) and trigonal Se.", "Our list of phases has no other structure of this formula, so none was compared."], "structure": {"cell": {"a": 4.031, "b": 5.706, "c": 12.315}, "sites": [["Y", "2a", 0, 0, 0], ["Y", "4i", 0, 0, 0.3481], ["P", "2d", 0.5, 0, 0.5], ["Se", "4j", 0.5, 0, 0.1705]], "relaxed_in": "r²SCAN", "before_relaxation": {"source": "a calculated one from the Alexandria database", "space_group": "Immm", "cell": {"a": 4.036, "b": 5.717, "c": 12.362}, "sites": [["Y", "2a", 0, 0, 0], ["Y", "4i", 0, 0, 0.3482], ["P", "2d", 0.5, 0, 0.5], ["Se", "4j", 0.5, 0, 0.1706]]}}, "values": {"formation_energy_eV_per_atom": -2.044, "energy_above_hull_meV_per_atom": 3, "cohesive_energy_eV_per_atom": 5.51, "band_gap_eV": 0.0, "states_at_fermi_level_per_eV_per_atom": 0.36, "unenhanced_sommerfeld_coefficient_mJ_per_K2_per_mol_of_atoms": 0.85, "density_g_per_cm3": 5.34, "volume_Å3_per_atom": 23.6, "magnetic_order": "none", "dimensions_of_bonding": 3, "is_polar": false, "nearest_neighbours_Å": {"Y–P": 2.75, "Y–Se": 2.86}, "neighbours": {"Y1": "2 P at 2.85 Å and 4 Se at 2.91 Å [YP₂Se₄ octahedron]", "Y2": "2 P at 2.75 Å and 4 Se (2 at 2.86 and 2 at 2.97 Å) [YP₂Se₄ octahedron, angles 85 to 94°]", "P": "6 Y (4 at 2.75 and 2 at 2.85 Å)", "Se": "6 Y (2 at 2.86, 2 at 2.91 and 2 at 2.97 Å)"}, "shortest_distances_of_other_pairs_Å": {"Y–Y": 3.74}, "lowest_mixture_of_other_formulas": [{"formula": "Y4PSe3", "space_group": "Cmmm", "share_of_atoms": 0.667, "formation_energy_eV_per_atom": -2.047, "structure_is_from": "Alexandria"}, {"formula": "Y2PSe", "space_group": "R-3m", "share_of_atoms": 0.333, "formation_energy_eV_per_atom": -2.048, "structure_is_by_analogy": true}], "energy_above_that_mixture_meV_per_atom": 3}, "notes_on_the_results": {"notes": ["Through its 2 P and 4 Se, each Y shares edges with 12 Y, and corners with 6 Y (Y–P/Se–Y 171 to 180°).", "The relaxed crystal is itself among the listed phases, one from Alexandria.", "No lower state came from starting with parallel spins."]}, "run_times": {"relaxation_and_ground_state": ["The learned potential PET-MAD, first guess at the structure, which DFT may not use (6 atoms): 11 s on 4 vCPUs (AMD EPYC).", "r²SCAN single point, 5 runs (6 atoms): from 7 s (240 k-points, light settings) to 15 s (576 k-points) on 4 vCPUs (AMD EPYC), summing to 58 s.", "r²SCAN relaxation (6 atoms, 243 k-points, 5 steps): 17 s on 4 vCPUs (AMD EPYC).", "r²SCAN relaxation (6 atoms, 576 k-points, 4 steps): 11 s on 16 vCPUs (AMD EPYC).", "r²SCAN single point with band energies (6 atoms, 320 k-points, bands at 249 k-points): 10 s on 16 vCPUs (AMD EPYC).", "Together these used 11 vCPU-minutes."]}}